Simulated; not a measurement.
{"formula": "Bi2W2O9", "space_group": "Pbcn", "property": "point defect", "of": {"defect": "Bi vacancy"}, "method": {"name": "HSE06 supercell at one k-point, with the atoms held where r²SCAN left them after a search in PBEsol, and corrected for its size", "program": "VASP 6.6.1, with our DFT code for the band gap and the permittivities, and pydefect 0.10.1 for the correction", "known_error": "This sort of defect wasn't checked systematically, but donors' levels deeper than 0.1 eV were 0.3 eV from measured ones on average, and anion vacancies' 0.5 eV."}, "notes": ["At a charge of −1 or above, the vacancy's holes can bond the anions around it in many ways. So further starting structures brought those anions together, or moved one towards the empty site. The most promising new structures, if any, were also relaxed in r²SCAN, and count where it finds them clearly lower. A still lower one isn't ruled out.", "Each charge's spin was chosen at a k-point that splits degenerate levels, and in PBEsol unless another came close there, so a higher one may be the true one. Only the nearest neighbours are listed, so longer bonds may be left out.", "In such a compound of Bi and W, HSE06's gap may be too wide as well as too narrow, and the levels' depths err with it."], "caution": "Some of these results are doubtful; see the notes after them.", "values": {"host_band_gap_eV": 3.57, "stable_charges": [2, 1, -3], "further_charges_may_be_stable": true, "transition_levels": [{"charges": "+2/+1", "above_valence_band_eV": 0.91, "below_conduction_band_eV": 2.66}, {"charges": "+1/-3", "above_valence_band_eV": 1.38, "below_conduction_band_eV": 2.19}]}, "structure": {"cell": {"a": 23.836, "b": 5.436, "c": 5.458}, "sites": [["Bi", "8d", 0.1963, 0.2282, 0.1342], ["W", "8d", 0.0764, 0.2543, 0.6666], ["O", "4c", 0, 0.6911, 0.25], ["O", "8d", 0.0655, 0.0424, 0.4254], ["O", "8d", 0.0879, 0.4694, 0.9937], ["O", "8d", 0.1515, 0.1809, 0.7268], ["O", "8d", 0.2498, 0.012, 0.4141]], "relaxed_in": "r²SCAN", "starting_structure": "a measured one from the Crystallography Open Database"}, "ground_state": {"method": "r²SCAN", "program": "our DFT code", "energy_above_hull_meV_per_atom": 0, "magnetic_order": "none"}, "notes_on_the_results": {"notes": ["Charges from +3 to −3 were calculated, in a supercell of 208 atoms whose images lie 10.9 Å apart. There, at one mean-value k-point, away from Γ, VASP relaxed 63 defect structures with PBEsol, and then, with r²SCAN, the best at each charge that the defect held. A relaxation stops, often at its first step in the second functional, once it is predicted to gain under 4 meV more in the first or 8 meV in the second, and that gain is counted. One that runs out of steps may have up to 50 meV left. The size correction (after Kumagai and Oba) uses a static permittivity of 31 to 56 by axis. Of two sites it is on the one that is lowest at a charge of −3, by 0.00 eV in PBEsol. Its other charges were started only there, and on another site its levels may differ.", "VASP then ran HSE06 on eight of the defect's structures and on the perfect cell, with the atoms held. Those are the states that were stable in r²SCAN or might become so, and the hybrid hasn't tested any other charge. The valence-band top is the perfect cell's highest level, moved by r²SCAN's step from its k-point to the true top, and the gap of 3.6 eV is HSE06's by our DFT code. These values leave out spin–orbit coupling, which narrows the ground state's gap by 0.09 eV.", "As the Fermi level rises through the gap, the defect's charge goes from +2 to +1, then −3. (+2/+1) lies 0.91 eV above the valence-band top and 2.66 eV below the conduction-band bottom. (+1/−3) lies 1.38 eV above the valence-band top and 2.19 eV below the conduction-band bottom. It takes more than one electron at once (negative U), and there the charge 0 lies 0.47 eV higher, −1 lies 0.71 eV higher and −2 lies 0.78 eV higher.", "Counting from the valence-band top, the study from r²SCAN's energies, in the same gap, has (+2/+1) at 0.90 eV; (+1/−3) at 1.29 eV.", "At a charge of −3, its 6 nearest O (at first 2.18 to 2.52 Å away) move about 0.2 Å outwards. At a charge of +1, with two unpaired electrons and 96% of the atoms' spin on two O, one O atom nearby moves 1.1 Å towards the site, and then has 1 O at 1.22 Å, while one other O atom moves 1.1 Å towards the site. At a charge of +2, with one unpaired electron and 75% of the atoms' spin on two O, one O atom nearby moves 2.4 Å, into the empty site, and then has 2 O at 1.34 to 1.38 Å.", "At a charge of +3, HSE06 leaves a force of 1.6 eV/Å, net of any in the perfect cell, on an atom of a localised state that misses being stable by 0.29 eV, so that state might gain up to some tenths of an eV by relaxing.", "The study in r²SCAN has these doubts, which the hybrid hasn't tested. With the Fermi level at the valence-band top, W on Bi's site and a distant vacancy of W together cost 2.5 eV less, so there this vacancy may turn into such a pair.", "The remaining notes are on the crystal's structure and ground state.", "The crystal's relaxation began in space group Pna2_1 with 52 atoms in the primitive cell, and ended within 0.03 Å of the higher symmetry of space group Pbcn.", "Without spin–orbit coupling, a wide gap in r²SCAN of an oxide of Bi is typically within about 10% of the measured edge of absorption."]}, "run_times": {"this_property": ["Our DFT code, r²SCAN single point (52 atoms, 18 k-points): 45 s on 4 vCPUs (AMD EPYC).", "Our DFT code, r²SCAN single point (52 atoms, 50 k-points): 35 s on 16 vCPUs (AMD EPYC).", "Our DFT code, HSE06 single point with band energies (52 atoms, 18 k-points, bands at 4 k-points): 6.8 min on 32 vCPUs (AMD EPYC).", "Our DFT code, r²SCAN single point with band energies (52 atoms, 30 k-points, bands at 4 k-points): 36 s on 16 vCPUs (AMD EPYC).", "Our DFT code, r²SCAN DFPT Γ-point phonons, permittivity and Born charges with their ground state (52 atoms, 24 k-points, further k-points of its own for the field's response): 12 min on 16 vCPUs (AMD EPYC).", "pydefect, finite-size charge corrections, 87 runs: 2 to 9 s each on 4 vCPUs, summing to 5.6 min.", "Its runs, timed or not, include those on the perfect crystal, and the semilocal search for the defect's structures."]}}